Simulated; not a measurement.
{"series": "Core levels of the products of the adsorption of oxidants on β-Si₃N₄(0001) with 6.0 Si–H and 6.0 NH per nm²", "what_changes": "the oxidant", "about": "These values are gathered from the members' own records, and the series may have further members that aren't given here. A pair of members is compared in the methods that have both. The methods disagree on it if two put it in opposite orders, each by more than any stated margin, and it's otherwise too close to tell if one is within that margin. Signs are counted likewise. A percentage is null where the mean size is within the margin. Agreement between methods doesn't show that they're right.", "quantities": [{"quantity": "O 1s binding energy from the clean face's vacuum level, in eV", "methods_and_checks": ["Plane-wave PAW DFT in VASP 6.6.1, as the difference of total energies with and without a core hole, corrected on a surface for the hole's periodic images. Each functional takes the same structure, which r²SCAN+rVV10 in our DFT code relaxed, mostly from a learned potential's proposal. Each element's binding energies are tied to one measured line, so the functionals' agreement on their size shows little, and it's their changes between members that test them. The runs have a frozen core, and on our test molecules r²SCAN's 2p shifts of Al, Si, P and S were on average 6 to 7% larger than all-electron PySCF's, by up to 0.6 eV, and some metals' were off by as large a share or more. A small shift whose initial- and final-state parts nearly cancel can be off by a larger one. A member with unlike atoms of an element gives the sort that its note names. Unless the quantity names an element, that atom can be of another element from one member to the next, as the one that binds comes first. Outside metals each face has its own zero, its vacuum level, so a change of binding energy between faces includes that of their potentials, and spectra wouldn't show it as it stands. Members can differ in their site and coverage, and their own records have the known errors."], "members": [{"member": "O2", "note": "1s of O in HO2, bonded to O, and to Si of the surface; its own record has a doubt; its sort is unchecked against measurements. Its energy was slow to settle, probably as electrons drifted into a level that the hole pulls down, so every functional's value may include some or all of that transfer.", "r²SCAN": 537.2, "HSE06": 537.33, "PBEsol": 537.32}, {"member": "O3", "note": "1s of O, bonded to Si of the surface; its own record has a doubt; its sort is unchecked against measurements. Its energy was slow to settle, probably as electrons drifted into a level that the hole pulls down, so every functional's value may include some or all of that transfer.", "r²SCAN": 533.3, "HSE06": 533.17, "PBEsol": 533.51}], "agreement": {"margin": 0.1, "all methods": {"on_each_member's_sign": {"agree": 2, "disagree": 0}, "on_each_pair's_order": {"agree": 1, "disagree": 0}}, "HSE06 against r²SCAN": {"on_each_member's_sign": {"agree": 2, "disagree": 0}, "on_each_pair's_order": {"agree": 1, "disagree": 0}, "mean_difference": 0.0, "mean_absolute_difference_as_percent_of_the_mean_size": 0.0, "mean_absolute_difference_in_changes_between_members_as_percent_of_their_mean_size": 6.7}, "PBEsol against r²SCAN": {"on_each_member's_sign": {"agree": 2, "disagree": 0}, "on_each_pair's_order": {"agree": 1, "disagree": 0}, "mean_difference": 0.165, "mean_absolute_difference_as_percent_of_the_mean_size": 0.0, "mean_absolute_difference_in_changes_between_members_as_percent_of_their_mean_size": 2.3}}}, {"quantity": "shift from the substrate's own line, of a surface atom that the species has changed, in eV", "methods_and_checks": ["Plane-wave PAW DFT in VASP 6.6.1, as the difference of total energies with and without a core hole, corrected on a surface for the hole's periodic images. Each functional takes the same structure, which r²SCAN+rVV10 in our DFT code relaxed, mostly from a learned potential's proposal. Each element's binding energies are tied to one measured line, so the functionals' agreement on their size shows little, and it's their changes between members that test them. The runs have a frozen core, and on our test molecules r²SCAN's 2p shifts of Al, Si, P and S were on average 6 to 7% larger than all-electron PySCF's, by up to 0.6 eV, and some metals' were off by as large a share or more. A small shift whose initial- and final-state parts nearly cancel can be off by a larger one. A member with unlike atoms of an element gives the sort that its note names. Unless the quantity names an element, that atom can be of another element from one member to the next, as the one that binds comes first. Outside metals each face has its own zero, its vacuum level, so a change of binding energy between faces includes that of their potentials, and spectra wouldn't show it as it stands. Members can differ in their site and coverage, and their own records have the known errors."], "members": [{"member": "O2", "note": "2p3/2 of surface Si bonded to 3 N, and to O of the species; its sort is unchecked against measurements", "r²SCAN": 0.27, "HSE06": 0.3, "PBEsol": 0.25}, {"member": "O3", "note": "2p3/2 of surface Si bonded to H and 2 N, and to O of the species; its sort is unchecked against measurements", "r²SCAN": -0.97, "HSE06": -0.98, "PBEsol": -0.93}], "agreement": {"margin": 0.1, "all methods": {"on_each_member's_sign": {"agree": 2, "disagree": 0}, "on_each_pair's_order": {"agree": 1, "disagree": 0}}, "HSE06 against r²SCAN": {"on_each_member's_sign": {"agree": 2, "disagree": 0}, "on_each_pair's_order": {"agree": 1, "disagree": 0}, "mean_difference": 0.01, "mean_absolute_difference_as_percent_of_the_mean_size": 3.2, "mean_absolute_difference_in_changes_between_members_as_percent_of_their_mean_size": 3.2}, "PBEsol against r²SCAN": {"on_each_member's_sign": {"agree": 2, "disagree": 0}, "on_each_pair's_order": {"agree": 1, "disagree": 0}, "mean_difference": 0.01, "mean_absolute_difference_as_percent_of_the_mean_size": 4.8, "mean_absolute_difference_in_changes_between_members_as_percent_of_their_mean_size": 4.8}}}]}